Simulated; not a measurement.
{"film": "amorphous In–Ga–Zn oxide (In:Ga:Zn = 3:1:2)", "defect": "an oxygen vacancy", "method": "Plane-wave PAW DFT in VASP 6.6.1, with the potentials In_d, Ga_d_GW, Zn, O and H, at 450 eV, in a periodic amorphous cell of about 72 metal atoms, made self-consistent at the one k-point (¼, ¼, ¼). Each run begins with a rough one in PBEsol, which in a charged cell gives a BRMIX warning, as it starts from neutral atoms. Every run is a single point at a structure that r²SCAN relaxed in our DFT code, in a cell that a learned potential had quenched. A defect's structure is a minimum from a search about one site. It needn't be the lowest there, nor its charge the stable one. The cell has one defect for about 100 O, and a uniform background cancels any charge. Its O are matched to the perfect film's by the least movement, which also names any vacant site, and a distance from the defect is from the nearest of that site and its H. r²SCAN and LAK are meta-GGAs, and HSE06 is a screened hybrid. A quadrupole coupling, as NMR sees it, is C_Q = eQV_zz/h, where V_zz is the largest principal value in size of the electric field gradient at the nucleus, with the atoms at rest and no spin. η is that tensor's asymmetry, from 0 to 1, and near 1 the sign of C_Q means little. Q is 2.85783 for ²H, −25.58 for ¹⁷O, 772 for ¹¹⁵In, 107 for ⁷¹Ga and 122 for ⁶⁷Zn, in mb (Pyykkö, Mol. Phys. 116, 1328, 2018), the last good to 8%. The cores are frozen, so their polarisation is left out. The atoms described are any H, any hydroxyl's O, the nearest metal to any H on metal and, where electrons are trapped, the nearby metal or pair of metals whose spheres gain most s electrons in r²SCAN. Beside an H, those must also match the metals that hold the electrons in our DFT code. If that leaves no O or no metal, the most changed one is added, which is that within 4 Å whose 1s level the defect moves most, up or down. In, Ga and Zn count as bonded to O within 2.65, 2.35 and 2.5 Å, and to H within 2.45, 2.2 and 2.25, and H to O within 1.3.", "film's_making": "The film is modelled by 7 cubic, periodic and stoichiometric cells of 168 atoms, with no surface and no hydrogen of their own. A learned potential cooled each from a melt, at 10 K/ps from 1,900 to 700 K, at no pressure. 1 more of this film's cells was dropped for beginning to crystallise. r²SCAN relaxed the cells to zero pressure, though a cube keeps a shear stress of about 1 GPa, and aged them: it put a vacancy (neutral, and +2) or a proton at each O, or a hydride beside each metal atom, relaxed, undid that and relaxed again, and kept any form that was over 0.04 eV lower with no O–O or metal–metal bond. A wider search can still find lower ones. A sputtered or ALD film isn't made so, and its structure may differ.", "known_errors": "Against PySCF's r²SCAN with all electrons in 11 small molecules, the gradients at In, Ga and Zn were on average 10 to 12% too small with the usual potentials, and 2 to 4% with semicore ones, which free the next s and p shells. With either they were about 4% too small at O, and 3% too large at H. In four cells of amorphous InGaZnO₄, semicore potentials raised In's by 10%, Ga's by 9% and Zn's by 4%. No value here is corrected for that. In five defects' cells with the usual potentials, a cutoff of 600 eV or four k-points moved an element's in r²SCAN by under 1% on average. No larger cell was tried, and no second code has repeated a film.", "lab_check": "Against seven measured couplings of Zn, Ga and O in crystalline oxides and hydroxides, r²SCAN's median miss was 20%, which misses our bar of 15%, LAK's 20% and HSE06's 18%. r²SCAN's were 20 to 26% too small at three Ga, 43% at the one Zn, and up to 17% too large at three O. With semicore potentials, which we tried afterwards, its median miss was 18%. We found none at In or H, or in a film.", "series": "Quadrupole couplings: oxygen vacancies in amorphous In–Ga–Zn oxide (In:Ga:Zn = 3:1:2)", "cell": {"name": "cell 7, site 147", "atoms_with_no_defect": "In36 Ga12 Zn24 O96", "side_Å": 12.89, "film's_density_g/cm³": 6.19}, "charge": "0", "metals_about_the_vacant_site_in_the_perfect_film": "In3Ga", "atoms_within_4_Å_of_the_defect_or_described_below,_by_their_numbers_in_this_cell,_xyz_in_Å": "the vacant site: 0.00 0.00 0.00; In 23: 0.85 1.57 -0.59; In 26: 1.54 -0.32 1.32; In 6: -1.57 -0.20 1.61; O 163: -2.09 -1.55 0.07; O 115: 0.00 -1.59 2.10; O 111: 1.61 -0.14 -2.12; O 136: -0.72 1.77 1.95; Ga 39: -1.26 -2.11 -1.46; O 117: 0.34 -2.93 -1.37; Zn 65: 2.02 -2.02 -1.56; O 153: 2.79 -1.66 0.25; O 150: -0.51 2.91 -1.46; O 83: -1.28 -1.08 -3.00; O 143: -3.08 1.00 -1.33; Zn 67: 0.31 0.02 -3.56; O 148: 2.20 1.45 2.43; O 89: -3.22 1.13 1.51; O 114: 1.72 3.34 0.37", "about_this_form": ["In r²SCAN this form's highest filled level lies 0.3 to 0.7 eV under the conduction edge. "], "nuclei": [{"nucleus": "¹⁷O of atom 148", "is": "the most changed O within 4 Å", "neighbours_(and_how_many_O_each_metal_has)": "Zn at 1.97 Å (4 O), In at 2.10 Å (6 O), In at 2.19 Å (4 O), In at 2.42 Å (7 O)", "from_the_defect_Å": 3.58, "in_the_perfect_film": "Zn at 2.01 Å (4 O), In at 2.09 Å (5 O), In at 2.14 Å (6 O)", "moved_from_there_Å": 0.23, "in_the_perfect_film_in_r²SCAN": {"C_Q_MHz": -3.18, "η": 1.0}, "C_Q_MHz": {"r²SCAN": 2.29, "LAK": 2.13, "HSE06": 2.41}, "η": {"r²SCAN": 0.49, "LAK": 0.51, "HSE06": 0.51}}, {"nucleus": "¹¹⁵In of atom 23", "is": "a metal with a share of the trapped electrons", "neighbours": "O at 2.10, 2.20, 2.33 and 2.42 Å; nearest metal In at 2.78 Å", "from_the_defect_Å": 1.88, "in_the_perfect_film": "O at 2.07, 2.08, 2.13, 2.18 and 2.28 Å; nearest metal In at 3.04 Å", "moved_from_there_Å": 0.3, "s_electrons_gained_in_r²SCAN": 0.14, "in_the_perfect_film_in_r²SCAN": {"C_Q_MHz": -215, "η": 0.56}, "C_Q_MHz": {"r²SCAN": -363, "LAK": -374, "HSE06": -389}, "η": {"r²SCAN": 0.32, "LAK": 0.3, "HSE06": 0.31}}, {"nucleus": "¹¹⁵In of atom 26", "is": "a metal with a share of the trapped electrons", "neighbours": "O at 2.13, 2.14, 2.19 and 2.24 Å; nearest metal In at 2.78 Å", "from_the_defect_Å": 2.05, "in_the_perfect_film": "O at 2.08, 2.08, 2.09, 2.19 and 2.22 Å; nearest metal In at 3.11 Å", "moved_from_there_Å": 0.26, "s_electrons_gained_in_r²SCAN": 0.08, "in_the_perfect_film_in_r²SCAN": {"C_Q_MHz": 117, "η": 0.66}, "C_Q_MHz": {"r²SCAN": -160, "LAK": -173, "HSE06": -175}, "η": {"r²SCAN": 0.53, "LAK": 0.51, "HSE06": 0.52}}], "other_atoms_within_4_Å": {"columns": "the atom (and its neighbours), its distance from the defect in Å, C_Q in MHz in the perfect film in r²SCAN, the same here in r²SCAN, LAK and HSE06, and η here in r²SCAN", "rows": ["In 6 (5 O, was 6 O) 2.26 -122 -171 -168 -181 0.64", "O 163 (In2Ga) 2.61 3.57 4.41 4.13 4.64 0.72", "O 115 (In4) 2.63 4.45 4.74 4.36 4.99 0.33", "O 111 (In2Zn2) 2.67 -1.52 2.24 2.17 2.41 0.60", "O 136 (InGaZn) 2.73 4.52 4.20 3.96 4.43 0.35", "Ga 39 (4 O) 2.86 22.5 27.9 27.9 28.9 0.45", "O 117 (InGaZn) 3.25 5.03 4.90 4.45 5.17 0.24", "Zn 65 (4 O) 3.25 14.6 8.8 8.8 8.9 0.78", "O 153 (In2Zn2) 3.26 1.58 1.72 1.70 1.78 0.75", "O 150 (In2Zn2) 3.29 2.19 2.53 2.35 2.68 0.77", "O 83 (InGaZn2) 3.44 2.67 -3.44 -3.34 -3.52 0.81", "O 143 (InZn2) 3.50 3.71 4.31 3.96 4.53 0.56", "Zn 67 (4 O) 3.58 -14.4 13.0 13.4 13.4 0.66", "O 89 (In2GaZn) 3.73 -1.04 -0.94 -0.94 -0.96 0.95", "O 114 (In3Zn) 3.78 4.17 3.36 3.10 3.53 0.59"]}, "run_times": ["r²SCAN ground state, with core levels and field gradients, in VASP, 2 runs (167 to 168 atoms): 542 to 721 s each on 16 vCPUs (AMD EPYC, Intel Xeon).", "LAK ground state, with core levels and field gradients, in VASP (167 atoms): 766 s on 16 vCPUs (AMD EPYC).", "HSE06 ground state, with core levels and field gradients, in VASP (167 atoms): 3,535 s on 16 vCPUs (AMD EPYC)."]}